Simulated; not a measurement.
{"formula": "SrCuAs2O7", "space_group": "P2_1/c", "property": "Bader charges", "method": {"name": "r²SCAN+U (U = 3 eV on Cu), with Bader's analysis of the density", "program": "our DFT code", "known_error": "In our tests on over 100 crystals, our DFT code's and VASP's mean charges of an element differed by 0.01 e in the median, and by about 0.3 e at most, in perchlorates, where our DFT code's match a calculation with all the electrons."}, "notes": ["Sites are numbered by element in the order of the structure's list, and are given only where an element's atoms differ by 0.05 e or more.", "A Bader charge is not an oxidation state: in a salt it's usually smaller, and in an alloy it also counts how the atoms share the space.", "Our own script averages the atoms' charges, and gives any maximum of the density on a bond between two like atoms of a non-metal or metalloid to those atoms.", "The remaining notes are on the crystal's structure and ground state.", "In our tests on ten oxides and oxychlorides of divalent Cu, the gap in r²SCAN with a U missed measured ones by 0.4 eV on average, and was from 1.0 too narrow to 0.4 too wide.", "r²SCAN+U can choose the wrong magnetic order, or give one to a crystal that really has none."], "values": {"mean_charges_e": {"Sr": 1.71, "Cu": 1.28, "As": 2.82, "O": -1.23}, "charges_of_unlike_sites_e": {"O1": -1.23, "O2": -1.27, "O3": -1.24, "O4": -1.21, "O5": -1.24, "O6": -1.21, "O7": -1.23}, "mean_basin_volumes_Å3": {"Sr": 17.1, "Cu": 10.5, "As": 7.5, "O": 15.2}}, "structure": {"cell": {"a": 5.585, "b": 8.295, "c": 13.87, "beta": 111.88}, "sites": [["Sr", "4e", 0.0057, 0.1617, 0.2162], ["Cu", "4e", 0.3183, 0.6397, 0.6181], ["As", "4e", 0.3319, 0.187, 0.0066], ["As", "4e", 0.4053, 0.0293, 0.6574], ["O", "4e", 0.0975, 0.1628, 0.8917], ["O", "4e", 0.1599, 0.0509, 0.6959], ["O", "4e", 0.2779, 0.0961, 0.1059], ["O", "4e", 0.3147, 0.1055, 0.5316], ["O", "4e", 0.3259, 0.6264, 0.7655], ["O", "4e", 0.3593, 0.651, 0.4814], ["O", "4e", 0.4965, 0.1599, 0.3474]], "relaxed_in": "r²SCAN+U (U = 3 eV on Cu)", "starting_structure": "a calculated one from the Materials Project"}, "ground_state": {"method": "r²SCAN+U", "program": "our DFT code", "energy_above_hull_meV_per_atom": 0, "magnetic_order": "antiferromagnetic"}, "run_times": {"this_property": ["Our DFT code, r²SCAN+U single point with Bader charges (44 atoms, 72 k-points, spin-polarised): 3.1 min on 16 vCPUs (AMD EPYC)."]}}